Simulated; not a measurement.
{"material": "amorphous SiO₂/largely crystalline HfO₂ with an oxide layer of 50% Cs and 50% Sc", "family": "dipole layers between amorphous silica and largely crystalline hafnia", "design": {"dopant": "Cs", "codopant": "Sc", "share": 50}, "added_cations_1e14_per_cm2": {"Cs": 3.63, "Sc": 3.63}, "method": "Learned potentials made this structure. NEP89 quenched the two films, and PET-MAD relaxed them, and then, with every mass set to 25 u, melted the middle of the stack at 5000 K, held it at 3200 K for 4.5 ps, cooled it to 1400 K in 9 ps and then to 100 K, and relaxed it. r²SCAN at 500 eV (PAW, Γ point, dipole correction) then relaxed it for up to 12 steps, towards 0.12 eV/Å. Atoms tagged 0 stayed where the potentials put them, and those tagged 2 moved as one body. The undoped stacks' and crystalline oxides' values were calculated beforehand in the DFT code, with the same PAW files. A threshold shift is the vacuum step of a blank, which is the same stack with a layer of HfO₂, less this stack's.", "check_against_measurements": "This method missed its check: for six elements, differences between mean shifts were 0.32 V off, where 0.25 was allowed and predicting no change gives 0.44. That supports a large change's direction, and not its size. The other quantities are unchecked. No measured shift was compared for Cs. Measured with Sc alone, in other stacks: −0.05 V for a whole film of its oxide, with fixed charge taken out (Adachi et al., ECS Transactions 11(4), 157, 2007).", "limits": "There is no silicon channel, gate metal or fixed charge, and the layer was put at the interface by hand. The potentials have no explicit long-range electrostatics. PET-MAD's energies favour large dipoles more than r²SCAN's do, so it probably exaggerates differences between layers. The slab's free faces can set its gap. The melt's height is fixed by an assumed volume for each oxide, which the added thickness mostly repeats.", "note": "This is one small glass. Its step scatters from glass to glass by 0.6 to 1.2 V, depending on the layer, so only the mean of many is a prediction. A state's shares are as the DFT code divides it among the atoms, and another division would give other shares.", "zero_of_the_shifts": "The blank only adds HfO₂ to HfO₂, which should shift nothing, yet its vacuum step lies 0.26 ± 0.05 V from that of the stack with no layer, for an unknown cause. So the zero of these shifts is unsure by about that much, and those from the blank were mostly more negative than the measured ones.", "threshold_shift_of_all_cells_V": {"mean": -1.004, "standard_error": 0.094, "cells": 127, "mean_from_the_stack_with_no_layer": -0.738}, "r2SCAN": {"vacuum_step_hafnia_less_silica_eV": -1.13, "slab_gap_eV": 4.021, "highest_filled_state_shares": {"Si": 0.0, "O": 0.93, "Hf": 0.02, "Cs": 0.01, "Sc": 0.04}, "lowest_empty_state_shares": {"Si": 0.02, "O": 0.5, "Hf": 0.25, "Cs": 0.19, "Sc": 0.04}, "threshold_shift_V": -0.665, "largest_force_left_eV_per_angstrom": 0.79, "dopants": {"Cs": {"effective_coordination_number": 5.84, "oxygen_bond_angstrom": 3.215, "share_of_its_oxygens_on_Si": 0.45, "share_of_its_oxygens_on_Hf": 0.5}, "Sc": {"effective_coordination_number": 4.09, "oxygen_bond_angstrom": 2.0, "share_of_its_oxygens_on_Si": 0.56, "share_of_its_oxygens_on_Hf": 0.38}}, "Si_O_Si_bridges": 44, "oxygens_on_one_Si": 8, "O_O_bonds": 0}, "structure_from_the_learned_potentials": {"cell_angstrom": [10.5, 10.5, 29.0], "elements": "Si O O Si O O Si O O O O O O O O O O O Si Si O Si O O O O Si Si O O Si O O Si Si O Si O Si Si O O O O Si Si O O O O O O O Si Si O O O Si Si Si O O Si O O O Si O O O Si O O O O Hf O O O O Hf O O O O Hf O O O O O O Hf O Hf O O Hf O O O O Hf Hf Hf Hf Hf O Hf Hf Hf Hf O Hf Hf Hf O Hf O O O O Hf O Hf O O O O O O O O O O Hf O O Hf O Hf O O Cs Cs O Cs O Sc O O Sc O O Sc O Sc Cs O", "tags": "0010011010001101100100001001101110110010011110000110110111001001011101011112112111121122221212222122122211212111212211221112211122121222112221121111111111111111", "positions_angstrom": [[9.808, 4.388, 5.81], [6.827, 3.411, 7.604], [0.765, 8.537, 10.468], [0.954, 9.727, 6.258], [6.502, 7.398, 5.262], [5.051, 6.806, 9.606], [2.917, 4.481, 8.978], [2.878, 5.903, 8.166], [8.756, 7.832, 9.529], [0.759, 0.532, 5.272], [5.803, 4.938, 5.814], [9.678, 7.114, 7.266], [4.951, 5.672, 11.991], [5.588, 0.316, 11.646], [9.866, 4.404, 7.425], [3.023, 8.294, 9.104], [8.648, 4.233, 12.174], [4.779, 7.23, 7.099], [6.358, 0.833, 6.246], [7.952, 2.823, 12.667], [8.28, 4.0, 5.416], [10.03, 7.358, 5.703], [0.396, 3.266, 5.318], [7.738, 0.859, 7.145], [6.226, 4.513, 9.918], [0.888, 8.255, 5.577], [6.811, 3.658, 6.008], [9.626, 1.434, 10.541], [5.51, 8.468, 12.278], [4.859, 0.7, 6.962], [10.288, 4.047, 8.926], [2.708, 7.09, 11.552], [3.871, 2.199, 11.579], [3.263, 0.778, 7.396], [5.809, 3.393, 8.86], [3.06, 4.719, 10.563], [3.914, 7.117, 8.442], [10.159, 9.804, 7.28], [5.417, 1.912, 11.282], [6.037, 6.415, 6.457], [4.265, 3.652, 8.423], [9.605, 5.233, 9.818], [5.908, 2.027, 9.735], [1.423, 3.823, 8.879], [3.298, 5.587, 11.94], [0.844, 1.93, 6.123], [7.196, 6.24, 7.616], [6.655, 10.052, 5.265], [10.175, 5.834, 5.136], [3.104, 0.932, 8.973], [9.032, 9.223, 11.797], [2.39, 1.992, 6.686], [0.579, 1.187, 11.159], [4.493, 9.691, 12.346], [7.415, 8.677, 5.659], [8.534, 1.558, 11.774], [9.613, 2.812, 9.697], [3.104, 9.641, 11.344], [9.21, 0.554, 7.792], [8.287, 7.394, 8.034], [8.823, 5.544, 11.215], [6.299, 2.237, 5.401], [8.869, 8.301, 5.015], [2.361, 8.317, 10.595], [10.222, 1.77, 7.322], [7.359, 6.293, 11.163], [6.348, 2.792, 12.297], [5.864, 5.891, 10.678], [7.6, 8.695, 7.301], [9.1, 0.385, 9.402], [2.43, 9.941, 6.926], [9.709, 8.135, 10.861], [8.029, 5.311, 18.361], [8.241, 8.221, 18.217], [6.276, 5.498, 20.291], [6.298, 9.037, 23.974], [6.1, 4.295, 18.344], [2.97, 7.944, 19.536], [2.8, 9.04, 23.976], [8.957, 2.908, 17.299], [9.825, 5.487, 20.245], [9.817, 9.393, 18.783], [6.38, 3.831, 16.474], [4.545, 6.635, 21.972], [1.079, 5.47, 18.279], [1.181, 2.992, 18.281], [4.543, 2.637, 23.548], [9.796, 6.598, 23.933], [1.046, 9.359, 22.163], [2.796, 3.785, 23.985], [6.517, 2.731, 19.552], [6.294, 1.344, 23.919], [2.79, 2.757, 20.267], [2.797, 10.474, 22.442], [1.039, 1.389, 21.963], [6.298, 10.475, 22.446], [4.542, 1.384, 21.962], [0.896, 8.244, 18.181], [9.798, 10.479, 22.449], [9.798, 9.042, 23.98], [4.556, 10.393, 18.602], [4.548, 9.357, 22.157], [8.047, 1.388, 21.966], [4.548, 7.891, 23.552], [1.07, 1.606, 19.848], [8.08, 1.515, 19.883], [1.044, 2.637, 23.553], [2.775, 4.143, 18.835], [6.291, 3.786, 23.976], [1.048, 6.861, 19.768], [8.032, 6.81, 19.764], [9.88, 4.151, 18.542], [8.049, 7.891, 23.553], [6.171, 8.007, 19.633], [6.295, 5.225, 22.452], [2.795, 5.226, 22.458], [4.599, 6.824, 19.899], [4.351, 2.953, 18.308], [1.047, 7.893, 23.558], [9.795, 1.346, 23.923], [4.432, 5.537, 18.316], [2.707, 0.267, 20.239], [0.922, 0.284, 18.27], [9.797, 5.228, 22.459], [8.05, 6.637, 21.971], [2.631, 9.591, 18.29], [9.846, 0.221, 20.361], [6.383, 0.297, 20.31], [8.047, 4.111, 22.166], [8.051, 9.36, 22.16], [2.747, 5.512, 20.357], [2.797, 6.598, 23.929], [6.237, 0.71, 16.646], [2.792, 1.344, 23.914], [1.046, 4.112, 22.171], [6.3, 6.595, 23.923], [6.48, 9.592, 18.183], [8.267, 0.272, 18.31], [4.542, 4.108, 22.16], [8.045, 2.639, 23.553], [9.794, 3.788, 23.985], [4.568, 1.489, 19.804], [9.735, 2.759, 19.985], [1.043, 6.64, 21.975], [2.158, 6.974, 15.401], [0.661, 1.007, 15.283], [9.764, 6.747, 11.782], [7.401, 6.651, 15.104], [8.138, 2.573, 14.231], [7.493, 2.246, 16.139], [6.927, 9.827, 14.297], [4.005, 10.236, 13.757], [5.21, 9.924, 15.469], [9.812, 7.974, 20.2], [2.718, 5.082, 13.298], [7.222, 9.653, 12.471], [3.128, 9.633, 16.44], [2.468, 1.109, 10.732], [4.179, 3.03, 14.513], [5.789, 8.512, 16.726]]}, "structure_after_r2SCAN": {"cell_angstrom": [10.5, 10.5, 29.0], "elements": "Si O O Si O O Si O O O O O O O O O O O Si Si O Si O O O O Si Si O O Si O O Si Si O Si O Si Si O O O O Si Si O O O O O O O Si Si O O O Si Si Si O O Si O O O Si O O O Si O O O O Hf O O O O Hf O O O O Hf O O O O O O Hf O Hf O O Hf O O O O Hf Hf Hf Hf Hf O Hf Hf Hf Hf O Hf Hf Hf O Hf O O O O Hf O Hf O O O O O O O O O O Hf O O Hf O Hf O O Cs Cs O Cs O Sc O O Sc O O Sc O Sc Cs O", "tags": "0010011010001101100100001001101110110010011110000110110111001001011101011112112111121122221212222122122211212111212211221112211122121222112221121111111111111111", "positions_angstrom": [[9.808, 4.388, 5.81], [6.827, 3.411, 7.604], [0.767, 8.541, 10.388], [0.954, 9.727, 6.258], [6.502, 7.398, 5.262], [5.032, 6.829, 9.605], [2.922, 4.485, 8.968], [2.878, 5.903, 8.166], [8.742, 7.84, 9.528], [0.759, 0.532, 5.272], [5.803, 4.938, 5.814], [9.678, 7.114, 7.266], [4.911, 5.71, 12.002], [5.506, 0.365, 11.578], [9.866, 4.404, 7.425], [3.008, 8.305, 9.031], [8.678, 4.221, 12.066], [4.779, 7.23, 7.099], [6.358, 0.833, 6.246], [8.013, 2.836, 12.622], [8.28, 4.0, 5.416], [10.03, 7.358, 5.703], [0.396, 3.266, 5.318], [7.738, 0.859, 7.145], [6.212, 4.588, 9.916], [0.888, 8.255, 5.577], [6.811, 3.658, 6.008], [9.648, 1.438, 10.516], [5.686, 8.477, 11.868], [4.859, 0.7, 6.962], [10.302, 4.056, 8.917], [2.712, 7.138, 11.518], [3.857, 2.296, 11.618], [3.263, 0.778, 7.396], [5.816, 3.448, 8.874], [3.044, 4.743, 10.548], [3.914, 7.117, 8.442], [10.159, 9.804, 7.28], [5.4, 1.975, 11.319], [6.037, 6.415, 6.457], [4.265, 3.652, 8.423], [9.598, 5.255, 9.768], [5.925, 2.106, 9.783], [1.431, 3.816, 8.868], [3.254, 5.617, 11.917], [0.844, 1.93, 6.123], [7.196, 6.24, 7.616], [6.655, 10.052, 5.265], [10.175, 5.834, 5.136], [3.126, 0.964, 8.968], [9.121, 9.229, 11.784], [2.39, 1.992, 6.686], [0.608, 1.197, 11.123], [4.569, 9.566, 12.136], [7.415, 8.677, 5.659], [8.528, 1.538, 11.724], [9.636, 2.818, 9.691], [3.121, 9.648, 11.216], [9.21, 0.554, 7.792], [8.287, 7.394, 8.034], [8.828, 5.563, 11.17], [6.299, 2.237, 5.401], [8.869, 8.301, 5.015], [2.357, 8.329, 10.515], [10.222, 1.77, 7.322], [7.369, 6.31, 11.188], [6.391, 2.768, 12.359], [5.854, 5.964, 10.708], [7.6, 8.695, 7.301], [9.097, 0.384, 9.4], [2.43, 9.941, 6.926], [9.737, 8.13, 10.829], [8.311, 6.315, 17.791], [8.449, 9.181, 17.687], [6.561, 6.427, 19.721], [6.571, 10.005, 23.408], [6.442, 5.128, 17.846], [3.231, 8.879, 18.985], [3.072, 10.007, 23.41], [8.765, 3.745, 17.492], [10.084, 6.459, 19.723], [10.055, 10.345, 18.209], [6.691, 4.444, 16.028], [4.817, 7.602, 21.406], [1.328, 6.435, 17.763], [1.352, 3.966, 17.736], [4.816, 3.604, 22.982], [10.069, 7.566, 23.367], [1.319, 10.326, 21.597], [3.069, 4.752, 23.419], [6.662, 3.661, 19.176], [6.567, 2.311, 23.353], [3.029, 3.72, 19.7], [3.07, 11.442, 21.876], [1.311, 2.356, 21.397], [6.571, 11.442, 21.88], [4.815, 2.351, 21.396], [1.149, 9.204, 17.614], [10.07, 11.446, 21.883], [10.071, 10.009, 23.414], [4.77, 11.33, 18.155], [4.82, 10.324, 21.591], [8.32, 2.355, 21.4], [4.821, 8.858, 22.986], [1.312, 2.566, 19.305], [8.386, 2.539, 19.282], [1.317, 3.604, 22.987], [3.037, 5.087, 18.27], [6.564, 4.753, 23.409], [1.348, 7.844, 19.209], [8.281, 7.784, 19.234], [10.11, 5.121, 18.182], [8.322, 8.858, 22.987], [6.493, 8.949, 19.314], [6.567, 6.192, 21.886], [3.068, 6.193, 21.892], [4.894, 7.753, 19.281], [4.584, 3.845, 17.746], [1.32, 8.86, 22.992], [10.067, 2.313, 23.357], [4.758, 6.387, 17.758], [2.91, 1.211, 19.697], [1.146, 1.243, 17.726], [10.069, 6.196, 21.893], [8.322, 7.604, 21.404], [2.864, 10.562, 17.793], [10.058, 1.189, 19.764], [6.711, 1.22, 19.703], [8.32, 5.078, 21.6], [8.323, 10.327, 21.594], [3.048, 6.465, 19.778], [3.07, 7.565, 23.363], [6.346, 1.261, 16.117], [3.065, 2.311, 23.348], [1.318, 5.079, 21.605], [6.572, 7.562, 23.357], [6.679, 10.48, 17.824], [8.472, 1.224, 17.669], [4.815, 5.075, 21.594], [8.317, 3.606, 22.986], [10.067, 4.755, 23.419], [4.803, 2.459, 19.276], [10.09, 3.761, 19.666], [1.315, 7.607, 21.409], [2.145, 7.748, 14.807], [0.958, 1.881, 14.631], [9.804, 6.74, 11.737], [7.55, 7.196, 14.872], [8.417, 2.679, 14.147], [7.702, 2.722, 15.99], [6.942, 9.994, 13.996], [4.051, 9.813, 13.594], [5.251, 10.307, 15.171], [10.085, 8.938, 19.625], [2.606, 5.126, 13.246], [7.29, 9.829, 12.2], [3.3, 10.769, 15.931], [2.518, 1.143, 10.727], [4.376, 3.442, 14.633], [5.685, 9.148, 16.693]]}, "run_times": ["melt and quench of 2 cells with the learned potential PET-MAD, 64 runs (160 atoms): 2,066 to 4,854 s each on 4 vCPUs (AMD EPYC, Intel Xeon).", "r²SCAN relaxation, 127 runs (160 atoms): 124 to 1,353 s each on 16 vCPUs (AMD EPYC, Intel Xeon).", "HSE06 single point, 4 runs (160 atoms): 469 to 1,361 s each on 16 vCPUs (AMD EPYC, Intel Xeon)."]}